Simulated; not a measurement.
{"formula": "Pb3Ti2O7", "space_group": "I4/mmm", "property": "lattice thermal conductivity", "of": {"temperature_K": 300}, "method": {"name": "harmonic phonons by finite displacements in r²SCAN", "program": "Our DFT code for the forces and phonopy 4.13 for the interpolation, with our own scripts for the force constants and sums", "known_error": "In our tests of r²SCAN, 11 of 136 crystals with a measured structure had an imaginary mode, and in 7 crystals whose lowest mode was at 20i to 73i cm⁻¹, VASP's lay within 9 cm⁻¹ of it."}, "notes": ["Wavevectors q are in the reciprocal axes of the conventional cell.", "The vibrations are calculated without spin–orbit coupling, which can shift them with such heavy atoms.", "The remaining notes are on the crystal's structure and ground state.", "The gap in r²SCAN is typically 20 to 30% too narrow, by our tests."], "caution": "Some of these results are doubtful; see the notes after them.", "values": {"conductivity_W_per_m_K": null}, "structure": {"cell": {"a": 3.923, "c": 20.747}, "sites": [["Pb", "2a", 0, 0, 0], ["Pb", "4e", 0, 0, 0.1857], ["Ti", "4e", 0, 0, 0.4034], ["O", "2b", 0, 0, 0.5], ["O", "4e", 0, 0, 0.3096], ["O", "8g", 0, 0.5, 0.0958]], "relaxed_in": "r²SCAN", "starting_structure": "a calculated one from the Alexandria database"}, "ground_state": {"method": "r²SCAN", "program": "our DFT code", "energy_above_hull_meV_per_atom": 67, "magnetic_order": "none"}, "notes_on_the_results": {"notes": ["No conductivity was calculated, since the Boltzmann equation needs every phonon to be real.", "There are imaginary modes at 4 of the 4 wavevectors that were calculated. The lowest calculated mode is 155i cm⁻¹ at the zone-boundary point q = (0, 0, 1). It has 89% of its kinetic energy on O, and moves the atoms mostly perpendicular to c. O moves furthest. So the crystal would distort at 0 K, unless zero-point motion prevents it. Heat can make such a structure stable, which harmonic phonons can't show."]}, "run_times": {"this_property": ["Our DFT code, r²SCAN single point (12 atoms, 200 k-points): 16 s on 4 vCPUs (AMD EPYC).", "Our DFT code, r²SCAN single point, 37 runs: from 8 s (12 atoms, 200 k-points) to 44 s (24 atoms, 100 k-points) on 16 vCPUs (AMD EPYC), summing to 16 min.", "Our DFT code, r²SCAN DFPT permittivity and Born charges with their ground state (12 atoms, 100 k-points, further k-points of its own for the field's response): 50 s on 4 vCPUs (Intel Xeon Platinum 8375C).", "phonopy, phonon spectrum and thermal properties from given force constants (12 atoms): 4 s on 4 vCPUs (AMD EPYC).", "phonopy, phonon density of states from given force constants (12 atoms): 3 s on 4 vCPUs (AMD EPYC).", "Together these used 4.5 vCPU-hours."]}}